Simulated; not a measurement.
{"formula": "LaFeC2", "space_group": "P4_1", "property": "magnetocrystalline anisotropy and orbital moments", "method": {"name": "r²SCAN with spin–orbit coupling, in the projected form, by second variation, without the spins' canting", "program": "dft", "known_error": "Our tests hardly cover such a crystal, and so don't give its error. r²SCAN has no unique form for spins that can tilt. On 60 random magnets with small cells, in the DFT code but with older PAW data and coarser k-meshes, the spin–orbit part in its multicollinear form, which we trust less, differed from the projected form's by a median of 21%, and had the other sign for 6."}, "notes": ["In the calculated order, spins are opposed in all of the Fe–Fe pairs at 3.83 Å and in none at 3.90 Å. The real crystal's pattern can be another.", "The anisotropy is for 0 K, and includes the dipolar energy. We haven't tested the orbital moments against measurements.", "The remaining notes are on the crystal's structure and ground state.", "r²SCAN puts the magnetic metals Cr, Fe and Co too low in energy beside many of their compounds, so one that has been made can seem unstable, most of all where that element is among its competing phases.", "r²SCAN can give a metal moments that are too large, or that the real one lacks, and can choose the wrong order."], "caution": "Some of these results are doubtful; see the notes after them.", "values": {"anisotropy_constant_MJ_per_m3": -0.29, "anisotropy_energy_meV_per_magnetic_atom": -0.1, "easy_plane_at_right_angles_to": "c", "direction_is_clear_of_the_known_error": null, "orbital_moments_μB": {"spins along c": {"La": -0.002, "Fe": 0.045}, "spins along a": {"La": -0.002, "Fe": 0.038}}}, "structure": {"cell": {"a": 3.896, "c": 14.724}, "sites": [["La", "4a", 0.149, 0.1551, 0], ["Fe", "4a", 0.3494, 0.3776, 0.3975], ["C", "4a", 0.1347, 0.3493, 0.6087], ["C", "4a", 0.3454, 0.3576, 0.5321]], "relaxed_in": "r²SCAN", "starting_structure": "a calculated one from the Alexandria database"}, "ground_state": {"method": "r²SCAN", "program": "dft", "energy_above_hull_meV_per_atom": 42, "magnetic_order": "antiferromagnetic"}, "notes_on_the_results": {"notes": ["These values may be far off, even in sign, since it is an insulator whose Fe has 4 of one spin's d orbitals, and none of the other's, over 80% full.", "Spin–orbit coupling is added to the collinear state by second variation. In r²SCAN the spin moments within atomic spheres are Fe ±1.72 μB. Without spin–orbit coupling, and on a rough k-mesh, the gap is about 0.1 eV, though the ground state's bands touch or overlap between its points.", "The spins come out lying in the plane at right angles to c. Along c they cost 0.100 meV per magnetic atom more, so K = −0.286 MJ/m³, to within about 0.014 from the k-points and their smearing. In our tests on insulators semilocal functionals have missed by as much as this K, so which direction is easiest is in some doubt.", "In meV per magnetic atom, the energy along a less that along c is made of −0.081 from spin–orbit coupling in second variation and −0.019 from the dipolar fields between the atoms (without a sample's shape). Half the change in each element's spin–orbit energy is La −0.041, Fe −0.039, C +0.001. That splits what two elements cause together equally between them, and would add up to the first part if second order were exact.", "Orbital moments are means over a site's atoms, projected on orthogonalised (Löwdin) atomic orbitals, in second variation, and positive where parallel to the atom's spin.", "The dipolar part is summed over the spin density of the run without spin–orbit coupling. It leaves out each atom's field on itself, taking an atom to be all the points that lie nearest to it. With touching spheres as the atoms, it would be −0.020 meV per magnetic atom, in place of −0.019.", "In its projected form, r²SCAN sees the spin density only along the direction that is being tested, so a tilt of the spins away from that direction has no exchange field. Symmetry lets the spins cant when they lie along some of these directions. The projected form leaves out the energy of that canting, which can exceed the whole anisotropy, and reverse its sign. Second variation in the multicollinear form, which includes canting but can also give an ion a false anisotropy, above all one of spin ½, would make the whole energy along a less that along c −0.096 meV per magnetic atom, in place of −0.100.", "The finest k-mesh has 1,600 points, with a smearing of 0.1 eV. The directions are compared by their free energies at that smearing. The PAW data and the cutoff, of 561 eV, are the defaults of the DFT code.", "The remaining notes are on the crystal's structure and ground state.", "Another structure of this formula, one built by analogy in space group Amm2, lies 13 meV per atom below the crystal."]}, "run_times": {"this_property": ["r²SCAN single point (16 atoms, 200 k-points, spin-polarised): 81 s on 8 vCPUs (Intel Xeon).", "NumPy and SciPy, dipolar sum over the spin density: 7 s on 8 vCPUs (Intel Xeon).", "r²SCAN single point with force-theorem magnetic anisotropy, continued from the converged state, 2 runs (16 atoms, 200 k-points, 1,600-point k-mesh for the non-self-consistent bands, spin-polarised): 17 to 22 min each on 8 vCPUs (Intel Xeon).", "Together these used 5.4 vCPU-hours."]}}